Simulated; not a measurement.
{"formula": "Ba2ScUO6", "space_group": "Fm-3m", "property": "orbital make-up of the electronic states", "method": {"name": "r²SCAN+U (U = 1 eV on uranium), with Löwdin's projections of the states", "program": "dft", "known_error": "We haven't tested it with a U on an f shell, and without a U another choice of orbitals often changes a share by 10 to 60% of itself, and typically moves a centre by 0.1 eV, or by 0.3 for an early metal's d and 0.7 for a metal's p."}, "notes": ["The DFT code projects the states on free atoms' orbitals, made orthogonal by Löwdin's method, and our own script averages over energy, so counts and shares are approximate.", "A shell's centre is the mean energy of the middle 80% of its filled states, over all its element's atoms, and its marks are the means around their 10% and 90% points. Its count includes its share of the bonds, so a formally empty shell has one too.", "What a shell has below the lowest energy that is counted, as in the 2s bands of N, O and F, is left out, so its count can be short.", "Energies are from the valence-band top, and states are counted down to −12 eV, or −17 for Ba 5p. A shell may have gaps between its marks, so its centre is a mean and needn't be a level. Weight in a distant band can pull a mark far out, and the centre too.", "The U lowers the filled states of the shell that it acts on and raises the empty ones, so these figures depend on its size.", "In reality the 5f states of U are much changed by spin–orbit coupling and by correlation, which are left out, so their figures are only a rough guide.", "The shares of the highest filled and the lowest empty state are means over any states that are degenerate with them. Those within 0.3 eV can differ, since a flatter band nearby can outweigh that state.", "The rest of the states lies in shells that aren't named, such as most elements' outer s, or in no orbital, as between the atoms. Most metals' empty p shells aren't projected on, so their neighbours' counts and shares take in part of that weight.", "The empty d shell of Ba is projected on for the shares, and not for the counts.", "The d shells of Ba, Sc and U are wide enough to take in part of the neighbours' states, so their weight in the filled states can be too high.", "These states are calculated without spin–orbit coupling, which would split Ba 5p.", "The remaining notes are on the crystal's structure and ground state.", "The ground state's moments on uranium are the spins alone, without the orbital moments that spin–orbit coupling brings. The real moments on uranium, and their order, may be quite different, or they may vanish.", "In our tests on UO₂, CeO₂ and CeF₃, the gap in r²SCAN+U was about 1 to 3 eV too narrow (against the measured gaps in Chen and Kaltsoyannis, J. Phys. Chem. C 126, 11426, 2022; Lukens et al., Chemical Science, 2023; and Itoh et al., Journal of Luminescence, 2009).", "With spin–orbit coupling a gap in r²SCAN+U is usually too narrow, so it needn't be nearer the real one than the gap without.", "r²SCAN+U can choose the wrong magnetic order, or give one to a crystal that really has none."], "caution": "The crystal's structure or ground state is in some doubt; see the notes after the results.", "values": {"filled_shells": {"Ba 5p": {"electrons_per_atom": 5.9, "centre_eV": -12.15, "lower_mark_eV": -12.4, "upper_mark_eV": -11.6}, "Sc 3d": {"electrons_per_atom": 1.2, "centre_eV": -3.47, "lower_mark_eV": -4.5, "upper_mark_eV": -2.3}, "U 6d": {"electrons_per_atom": 1.6, "centre_eV": -3.88, "lower_mark_eV": -4.5, "upper_mark_eV": -3.1}, "U 5f": {"electrons_per_atom": 2.6, "centre_eV": -1.67, "lower_mark_eV": -3.3, "upper_mark_eV": 0.0}, "O 2p": {"electrons_per_atom": 4.9, "centre_eV": -2.9, "lower_mark_eV": -4.3, "upper_mark_eV": -1.6}}, "shares_within_0.3_eV_of_the_valence_band_top_percent": {"U 5f": 99, "Ba 5d": 1, "the rest": 1}, "shares_within_0.3_eV_of_the_conduction_band_bottom_percent": {"U 5f": 81, "Sc 3d": 9, "O 2p": 5, "Ba 5d": 3, "U 6d": 1, "the rest": 1}, "shares_of_the_highest_filled_state_percent": {"U 5f": 98, "Ba 5d": 1, "the rest": 1}, "shares_of_the_lowest_empty_state_percent": {"U 5f": 79, "Sc 3d": 14, "Ba 5d": 4, "O 2p": 2, "the rest": 1}}, "structure": {"cell": {"a": 8.514}, "sites": [["Ba", "8c", 0.25, 0.25, 0.25], ["Sc", "4a", 0, 0, 0], ["U", "4b", 0.5, 0.5, 0.5], ["O", "24e", 0.2478, 0, 0]], "relaxed_in": "r²SCAN+U (U = 1 eV on uranium)", "starting_structure": "a calculated one from the Materials Project"}, "ground_state": {"method": "r²SCAN+U", "program": "dft", "energy_above_hull_meV_per_atom": 0, "magnetic_order": "antiferromagnetic", "kind_of_order_is_decided_in_this_method": false}, "notes_on_the_results": {"notes": ["The highest energy at which Ba 5p holds most of the states is −11.92 eV, and the next band begins 6.95 eV above that.", "The remaining notes are on the crystal's structure and ground state.", "One compound that might be among its lowest competing phases, Ba₁₇U₁₁O₄₂ (from the Materials Project, space group P-1, with 70 atoms in its primitive cell), went uncalculated, so the energy above the hull may be too low.", "The magnetic order is undecided, since the lowest states are too close to rank with confidence.", "The gap depends on the order: in r²SCAN+U and on the same k-points, another state, with a net moment of 1.0 μB per formula unit, has a gap that is 0.05 eV narrower.", "The electrons with a U may settle in several states, and this is the lowest that a search found in this cell."]}, "run_times": {"this_property": ["r²SCAN+U single point with density of states, 2 runs (20 atoms, 5×5×5 k-mesh, 11×11×11 k-mesh for the density of states, spin-polarised): 2.1 to 2.6 min each on 16 vCPUs (Intel Xeon).", "Of these, the runs added for the analysis of the shells (methods run: r²SCAN+U) used 33 vCPU-minutes.", "Of these, the runs added for the analysis of the band edges (methods run: r²SCAN+U) used 42 vCPU-minutes.", "A calculation may also rest on runs that weren't added for it."]}}